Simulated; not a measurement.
{"formula": "CaScZn4", "space_group": "F-43m", "property": "Bader charges", "method": {"name": "r²SCAN, with Bader's analysis of the density", "program": "our DFT code", "known_error": "In our tests on over 100 crystals, our DFT code's and VASP's mean charges of an element differed by 0.01 e in the median, and by about 0.3 e at most, in perchlorates, where our DFT code's match a calculation with all the electrons."}, "notes": ["A Bader charge is not an oxidation state: in a salt it's usually smaller, and in an alloy it also counts how the atoms share the space.", "Our own script averages the atoms' charges, and gives any maximum of the density on a bond between two like atoms of a non-metal or metalloid to those atoms.", "Electrons between the atoms, as in an electride, count as an atom's unless the density has a maximum there."], "values": {"mean_charges_e": {"Ca": 1.28, "Sc": 1.4, "Zn": -0.67}, "mean_basin_volumes_Å3": {"Ca": 13.5, "Sc": 13.7, "Zn": 20.0}}, "structure": {"cell": {"a": 7.541}, "sites": [["Ca", "4a", 0, 0, 0], ["Sc", "4c", 0.25, 0.25, 0.25], ["Zn", "16e", 0.624, 0.624, 0.624]], "relaxed_in": "r²SCAN", "starting_structure": "a calculated one from the Alexandria database"}, "ground_state": {"method": "r²SCAN", "program": "our DFT code", "energy_above_hull_meV_per_atom": 62, "magnetic_order": "none"}, "run_times": {"this_property": ["Our DFT code, r²SCAN single point with Bader charges (6 atoms, 1,024 k-points): 13 s on 4 vCPUs (Intel Xeon)."]}}